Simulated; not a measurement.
{"formula": "C14H15ClN2O", "space_group": "P-1", "property": "spin–orbit splittings at the band edges", "method": {"name": "r²SCAN with spin–orbit coupling", "program": "dft", "known_error": "In our tests on 11 semiconductors with no atom heavier than tellurium, r²SCAN's split-off energies were typically 5% under the measured ones (in Carrier and Wei, arXiv:cond-mat/0403409), while its gaps are usually too narrow, and its spin splittings have had only one test against measurement (Sakano et al., arXiv:1205.3005)."}, "notes": ["The bands, and so the gap, were made self-consistent with spin–orbit coupling, with no atom moved.", "The crystal has an inversion, which with time reversal keeps every level twofold, so no band's spins are split.", "Coordinates of k are in the reciprocal axes of the conventional cell.", "The remaining notes are on the crystal's structure and ground state.", "In a crystal of molecules, the gap in r²SCAN+rVV10 was typically 35 to 45% narrower than by G₀W₀ in our tests."], "values": {"r²SCAN_gap_without_the_coupling_eV": 2.26, "r²SCAN_gap_with_the_coupling_eV": 2.26, "valence_top_at": "zone-boundary point k = (0, 0.5, −0.5)", "conduction_bottom_at": "near k = (0.17, −0.58, 0)", "valence_spin_splitting_meV": 0, "valence_spin_splitting_coefficient_α_eV_Å": 0, "conduction_spin_splitting_meV": 0, "conduction_spin_splitting_coefficient_α_eV_Å": 0}, "structure": {"cell": {"a": 6.884, "b": 9.639, "c": 10.243, "alpha": 97.98, "beta": 100.22, "gamma": 112.97}, "sites": [["C", "2i", 0.0434, 0.1996, 0.0772], ["C", "2i", 0.087, 0.3465, 0.0507], ["C", "2i", 0.0809, 0.1827, 0.2091], ["C", "2i", 0.157, 0.4735, 0.1559], ["C", "2i", 0.1559, 0.3112, 0.3199], ["C", "2i", 0.1858, 0.4564, 0.2911], ["C", "2i", 0.2004, 0.3002, 0.4597], ["C", "2i", 0.2568, 0.4354, 0.5646], ["C", "2i", 0.2764, 0.5754, 0.5269], ["C", "2i", 0.2956, 0.4359, 0.7046], ["C", "2i", 0.333, 0.7102, 0.6265], ["C", "2i", 0.3524, 0.5685, 0.8013], ["C", "2i", 0.3719, 0.7063, 0.7618], ["C", "2i", 0.4115, 0.1382, 0.8805], ["H", "2i", -0.0197, 0.1009, -0.0083], ["H", "2i", 0.0639, 0.357, 0.9457], ["H", "2i", 0.0509, 0.0692, 0.228], ["H", "2i", 0.1907, 0.588, 0.1386], ["H", "2i", 0.1713, 0.0774, 0.4188], ["H", "2i", 0.2309, 0.1608, 0.589], ["H", "2i", 0.2467, 0.6823, 0.3684], ["H", "2i", 0.2801, 0.3304, 0.7364], ["H", "2i", 0.3472, 0.8156, 0.5945], ["H", "2i", 0.3291, 0.2089, 0.9119], ["H", "2i", 0.3833, 0.5669, 0.9084], ["H", "2i", 0.3557, 0.0352, 0.9227], ["H", "2i", 0.4174, 0.811, 0.8382], ["H", "2i", 0.4123, 0.7962, 0.0766], ["H", "2i", 0.488, 0.0914, 0.7113], ["O", "2i", 0.3594, 0.0976, 0.7361], ["N", "2i", 0.1915, 0.1698, 0.4908], ["N", "2i", 0.2442, 0.5817, 0.3936], ["Cl", "2i", 0.1995, 0.8717, 0.3024]], "relaxed_in": "r²SCAN+rVV10", "starting_structure": "a measured one from the Crystallography Open Database"}, "ground_state": {"method": "r²SCAN+rVV10", "program": "dft", "energy_above_hull_meV_per_atom": 148, "magnetic_order": "none"}, "notes_on_the_results": {"notes": ["Without the coupling, neither edge is a threefold level that lies clear of the other bands, so no split-off energy is given.", "The remaining notes are on the crystal's structure and ground state.", "Its volume ends 8% smaller than in the measured structure from which it began. The calculation leaves out thermal and zero-point expansion."]}, "run_times": {"this_property": ["r²SCAN single point, 2 runs (66 atoms): 5 s (18 k-points) and 24 s (72 k-points) on 16 vCPUs.", "r²SCAN single point with band energies, 2 runs (66 atoms, 18 k-points): 8 s (bands at 15 k-points) and 15 s (bands at 53 k-points) on 16 vCPUs (AMD EPYC).", "r²SCAN+SOC single point with band energies (66 atoms, 18 k-points, with a search for the band edges over many further k-points): 27 s on 16 vCPUs (AMD EPYC).", "Together these used 21 vCPU-minutes."]}}